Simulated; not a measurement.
{"series": "Permittivity and gap: perovskite BaSnO₃, as a (111) film under biaxial strain", "what_changes": "the strain", "about": "These values are gathered from the members' own records, and the series may have further members that aren't given here. A pair of members is compared in the methods that have both. The methods disagree on it if two put it in opposite orders, each by more than any stated margin, and it's otherwise too close to tell if one is within that margin. Signs are counted likewise. A percentage is null where the mean size is within the margin. Agreement between methods doesn't show that they're right.", "quantities": [{"quantity": "1000 over the static permittivity normal to the film", "methods_and_checks": ["DFT in VASP at 0 K, in small ordered cells, from structures that the learned potential PET-MAD proposed. Each functional has its own relaxations. A ferroelectric cell's permittivity is that of one frozen domain. So a dopant or strain that makes it more polar can lower it here, and yet raise it at room temperature, by bringing the Curie point nearer. No such permittivity has a check against measurements. Of the checks against measurements that bear on such cells, r²SCAN+rVV10 passed 2 and missed 1, as the members' records say."], "members": [{"member": "−2%", "note": "Its own record lists a doubt.", "r²SCAN+rVV10": 54.4, "PBEsol": 49.1, "LDA": 51.2}, {"member": "0%", "note": "Its own record lists a doubt.", "r²SCAN+rVV10": 54.5, "PBEsol": 45.1, "LDA": 48.2}, {"member": "+2%", "note": "Its own record lists a doubt.", "r²SCAN+rVV10": 53.4, "PBEsol": 45.2, "LDA": 48.7}], "agreement": {"margin": 0.5, "all methods": {"on_each_member's_sign": {"agree": 3, "disagree": 0}, "on_each_pair's_order": {"agree": 1, "disagree": 0, "too_close_to_tell": 2}}, "PBEsol against r²SCAN+rVV10": {"on_each_member's_sign": {"agree": 3, "disagree": 0}, "on_each_pair's_order": {"agree": 1, "disagree": 0, "too_close_to_tell": 2}, "mean_difference": -7.63, "mean_absolute_difference_as_percent_of_the_mean_size": 14.1, "mean_absolute_difference_in_changes_between_members_as_percent_of_their_mean_size": 372.7}, "LDA against r²SCAN+rVV10": {"on_each_member's_sign": {"agree": 3, "disagree": 0}, "on_each_pair's_order": {"agree": 1, "disagree": 0, "too_close_to_tell": 2}, "mean_difference": -4.73, "mean_absolute_difference_as_percent_of_the_mean_size": 8.7, "mean_absolute_difference_in_changes_between_members_as_percent_of_their_mean_size": 281.8}}}, {"quantity": "1000 over the mean static permittivity", "methods_and_checks": ["DFT in VASP at 0 K, in small ordered cells, from structures that the learned potential PET-MAD proposed. Each functional has its own relaxations. A ferroelectric cell's permittivity is that of one frozen domain. So a dopant or strain that makes it more polar can lower it here, and yet raise it at room temperature, by bringing the Curie point nearer. No such permittivity has a check against measurements. Of the checks against measurements that bear on such cells, r²SCAN+rVV10 passed 2 and missed 1, as the members' records say."], "members": [{"member": "−2%", "note": "Its own record lists a doubt.", "r²SCAN+rVV10": 59.1, "PBEsol": 52.3, "LDA": 54.6}, {"member": "0%", "note": "Its own record lists a doubt.", "r²SCAN+rVV10": 54.6, "PBEsol": 46.8, "LDA": 49.1}, {"member": "+2%", "note": "Its own record lists a doubt.", "r²SCAN+rVV10": 48.6, "PBEsol": 44.1, "LDA": 47.0}], "agreement": {"margin": 0.6, "all methods": {"on_each_member's_sign": {"agree": 3, "disagree": 0}, "on_each_pair's_order": {"agree": 3, "disagree": 0}}, "PBEsol against r²SCAN+rVV10": {"on_each_member's_sign": {"agree": 3, "disagree": 0}, "on_each_pair's_order": {"agree": 3, "disagree": 0}, "mean_difference": -6.37, "mean_absolute_difference_as_percent_of_the_mean_size": 11.8, "mean_absolute_difference_in_changes_between_members_as_percent_of_their_mean_size": 31.4}, "LDA against r²SCAN+rVV10": {"on_each_member's_sign": {"agree": 3, "disagree": 0}, "on_each_pair's_order": {"agree": 3, "disagree": 0}, "mean_difference": -3.87, "mean_absolute_difference_as_percent_of_the_mean_size": 7.1, "mean_absolute_difference_in_changes_between_members_as_percent_of_their_mean_size": 37.1}}}, {"quantity": "the permittivity between fields of ±1 MV/cm normal to the film", "methods_and_checks": ["DFT in VASP at 0 K, in small ordered cells, from structures that the learned potential PET-MAD proposed. Each functional has its own relaxations. For such cells it has no check against measurements."], "members": [{"member": "−2%", "note": "Its own record lists a doubt.", "r²SCAN+rVV10": 18.4, "PBEsol": 20.3, "LDA": 19.5}, {"member": "0%", "note": "Its own record lists a doubt.", "r²SCAN+rVV10": 18.4, "PBEsol": 22.2, "LDA": 20.8}, {"member": "+2%", "note": "Its own record lists a doubt.", "r²SCAN+rVV10": 18.8, "PBEsol": 22.0, "LDA": 20.5}], "agreement": {"margin": 0.6, "all methods": {"on_each_member's_sign": {"agree": 3, "disagree": 0}, "on_each_pair's_order": {"agree": 0, "disagree": 0, "too_close_to_tell": 3}}, "PBEsol against r²SCAN+rVV10": {"on_each_member's_sign": {"agree": 3, "disagree": 0}, "on_each_pair's_order": {"agree": 0, "disagree": 0, "too_close_to_tell": 3}, "mean_difference": 2.97, "mean_absolute_difference_as_percent_of_the_mean_size": 16.0, "mean_absolute_difference_in_changes_between_members_as_percent_of_their_mean_size": null}, "LDA against r²SCAN+rVV10": {"on_each_member's_sign": {"agree": 3, "disagree": 0}, "on_each_pair's_order": {"agree": 0, "disagree": 0, "too_close_to_tell": 3}, "mean_difference": 1.73, "mean_absolute_difference_as_percent_of_the_mean_size": 9.4, "mean_absolute_difference_in_changes_between_members_as_percent_of_their_mean_size": null}}}, {"quantity": "the gap, in eV", "methods_and_checks": ["DFT in VASP at 0 K, in small ordered cells, from structures that the learned potential PET-MAD proposed. Each functional has its own relaxations, but for the hybrids and any G₀W₀, which are on the r²SCAN+rVV10 structures. Of the checks against measurements that bear on such cells, HSE06 passed 1 and missed none, as the members' records say."], "members": [{"member": "−2%", "note": "Its own record lists a doubt.", "r²SCAN+rVV10": 1.93, "PBEsol": 1.29, "LDA": 1.56, "HSE06": 2.95, "dielectric-dependent hybrid": 3.29}, {"member": "0%", "note": "Its own record lists a doubt.", "r²SCAN+rVV10": 1.62, "PBEsol": 0.99, "LDA": 1.23, "HSE06": 2.63, "dielectric-dependent hybrid": 2.9, "G₀W₀": 2.7}, {"member": "+2%", "note": "Its own record lists a doubt.", "r²SCAN+rVV10": 1.2, "PBEsol": 0.85, "LDA": 1.06, "HSE06": 2.19, "dielectric-dependent hybrid": 2.36}], "agreement": {"margin": 0.02, "all methods": {"on_each_member's_sign": {"agree": 3, "disagree": 0}, "on_each_pair's_order": {"agree": 3, "disagree": 0}}, "PBEsol against r²SCAN+rVV10": {"on_each_member's_sign": {"agree": 3, "disagree": 0}, "on_each_pair's_order": {"agree": 3, "disagree": 0}, "mean_difference": -0.54, "mean_absolute_difference_as_percent_of_the_mean_size": 34.1, "mean_absolute_difference_in_changes_between_members_as_percent_of_their_mean_size": 39.7}, "LDA against r²SCAN+rVV10": {"on_each_member's_sign": {"agree": 3, "disagree": 0}, "on_each_pair's_order": {"agree": 3, "disagree": 0}, "mean_difference": -0.3, "mean_absolute_difference_as_percent_of_the_mean_size": 18.9, "mean_absolute_difference_in_changes_between_members_as_percent_of_their_mean_size": 34.2}, "HSE06 against r²SCAN+rVV10": {"on_each_member's_sign": {"agree": 3, "disagree": 0}, "on_each_pair's_order": {"agree": 3, "disagree": 0}, "mean_difference": 1.01, "mean_absolute_difference_as_percent_of_the_mean_size": 63.6, "mean_absolute_difference_in_changes_between_members_as_percent_of_their_mean_size": 4.1}, "dielectric-dependent hybrid against r²SCAN+rVV10": {"on_each_member's_sign": {"agree": 3, "disagree": 0}, "on_each_pair's_order": {"agree": 3, "disagree": 0}, "mean_difference": 1.27, "mean_absolute_difference_as_percent_of_the_mean_size": 80.0, "mean_absolute_difference_in_changes_between_members_as_percent_of_their_mean_size": 27.4}}}]}